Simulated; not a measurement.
{"formula": "Ag3VO4", "space_group": "I-42m", "property": "Seebeck coefficient against doping and temperature", "of": {"carriers": "electrons"}, "method": {"name": "Boltzmann equation at a constant relaxation time, on r²SCAN's bands with spin–orbit coupling", "program": "The DFT code and BoltzTraP2 26.3.1", "known_error": "In our tests on 18 doped crystals with gaps under 1 eV in r²SCAN, it missed 76 measured coefficients by 24 μV/K in the median, and nine in ten by under 100."}, "notes": ["BoltzTraP2 interpolated the bands from 117 k-points that symmetry leaves distinct, and misses further points near the edges by about 1 meV.", "Each mass is that of one parabolic band with as many electrons and the same conductivity or Seebeck coefficient. Those are of the electrons alone, and count the undoped crystal's own among them.", "The values without an axis are for grains of all orientations side by side.", "While one sign of carrier conducts, the coefficient depends on how the relaxation time changes with energy, and not on its length. The second set of values has scattering in proportion to the density of states, which in doped crystals missed measurements by more, nearly always falling short, and sometimes had the wrong sign.", "The highest power factor is sought among the dopings of 10¹⁷ to 10²¹ per cm³ that give the coefficient the carriers' own sign, and leave the Fermi level within 0.5 eV of the gap.", "Doping only moves the Fermi level in the static crystal's bands, which is crude at 10²¹ per cm³. Phonon drag and polarons are left out, and whether the crystal can be so doped or so heated isn't calculated.", "The remaining notes are on the crystal's structure and ground state.", "A real form can lie above another if it is made at high pressure or temperature. DFT can also misrank two forms, as r²SCAN puts rutile above anatase, and hcp Co above bcc.", "r²SCAN puts Cu's and Ag's filled d levels too high, so such a compound's gap is typically 0.8 to 1.5 eV too narrow, and can close."], "caution": "Some of these results are doubtful; see the notes after them.", "values": {"net_doping_per_cm3": [1e+18, 1e+19, 1e+20, 1e+21], "seebeck_coefficient_microvolt_per_K": {"300 K": [-443, -250, -90, null], "600 K": [-531, -336, -154, null], "900 K": [-395, -380, -199, -62]}, "seebeck_coefficient_with_scattering_by_density_of_states_microvolt_per_K": {"300 K": [-394, -206, -62, null], "600 K": [-486, -290, -116, null], "900 K": [-464, -339, -157, -35]}, "seebeck_coefficient_by_axis_microvolt_per_K": {"a": {"300 K": [-444, -250, -90, null], "600 K": [-531, -337, -154, null], "900 K": [-365, -379, -200, -62]}, "c": {"300 K": [-443, -249, -89, null], "600 K": [-532, -336, -154, null], "900 K": [-458, -383, -199, -62]}}, "conductivity_over_relaxation_time_1e18_per_ohm_m_s": {"300 K": [0.041, 0.41, 4.0, null], "600 K": [0.041, 0.4, 4.0, null], "900 K": [0.097, 0.41, 3.9, 36]}, "conductivity_over_relaxation_time_by_axis_1e18_per_ohm_m_s": {"a": {"300 K": [0.041, 0.41, 4.0, null], "600 K": [0.041, 0.4, 4.0, null], "900 K": [0.099, 0.41, 3.9, 36]}, "c": {"300 K": [0.042, 0.41, 4.1, null], "600 K": [0.041, 0.41, 4.0, null], "900 K": [0.092, 0.41, 3.9, 36]}}, "undoped_seebeck_coefficient_microvolt_per_K": {"600 K": -410, "900 K": -335}, "undoped_seebeck_coefficient_with_scattering_by_density_of_states_microvolt_per_K": {"600 K": -710, "900 K": -484}, "undoped_seebeck_coefficient_by_axis_microvolt_per_K": {"a": {"600 K": -342, "900 K": -289}, "c": {"600 K": -566, "900 K": -439}}, "undoped_conductivity_over_relaxation_time_1e18_per_ohm_m_s": {"600 K": 0.0028, "900 K": 0.077}, "undoped_conductivity_over_relaxation_time_by_axis_1e18_per_ohm_m_s": {"a": {"600 K": 0.003, "900 K": 0.081}, "c": {"600 K": 0.0026, "900 K": 0.071}}, "undoped_carriers_of_each_sign_per_cm3": {"600 K": 5.6e+16, "900 K": 1.6e+18}, "fermi_level_above_the_conduction_band_bottom_eV": {"300 K": [-0.07, 0.0, 0.11, null], "600 K": [-0.19, -0.07, 0.09, null], "900 K": [-0.27, -0.15, 0.06, 0.49]}, "conductivity_mass_in_electron_masses": {"300 K": [0.68, 0.69, 0.7, null], "600 K": [0.7, 0.7, 0.7, null], "900 K": [0.71, 0.71, 0.72, 0.78]}, "seebeck_mass_in_electron_masses": {"300 K": [0.68, 0.68, 0.68, null], "600 K": [0.68, 0.68, 0.68, null], "900 K": [0.68, 0.68, 0.69, 0.7]}, "highest_power_factor_over_relaxation_time_1e10_W_per_m_K2_s": {"300 K": 3.4, "600 K": 9.6, "900 K": 17}, "doping_at_that_power_factor_per_cm3": {"300 K": 5e+19, "600 K": 1e+20, "900 K": 3e+20}, "seebeck_coefficient_at_that_power_factor_microvolt_per_K": {"300 K": -130, "600 K": -131, "900 K": -134}, "gap_of_these_bands_eV": 0.83}, "structure": {"cell": {"a": 4.975, "c": 9.804}, "sites": [["Ag", "2a", 0, 0, 0], ["Ag", "4d", 0, 0.5, 0.25], ["V", "2b", 0, 0, 0.5], ["O", "8i", 0.2003, 0.2003, 0.3988]], "relaxed_in": "r²SCAN", "starting_structure": "a measured one from the Crystallography Open Database"}, "ground_state": {"method": "r²SCAN", "program": "dft", "energy_above_hull_meV_per_atom": 37, "magnetic_order": "none"}, "notes_on_the_results": {"notes": ["The undoped crystal's own electrons and holes change the coefficient by 10 μV/K or more up to 10¹⁸ per cm³ at 900 K, and the second set's often at heavier doping and lower temperature too. Those values hang on the gap, and on giving electrons and holes the same relaxation time. r²SCAN usually makes a gap too narrow. HSE06 gives these bands a gap of 1.98 eV.", "The bands have a gap of 0.83 eV, against a gap of 0.86 eV without spin–orbit coupling.", "Within 0.3 eV of their bottom, the conduction bands have minima at Γ (one valley).", "The undoped values hang on the gap, and the coefficient above all on the assumption that electrons and holes have the same relaxation time. At 600 K they hold only for a perfect crystal, since a real one's defects can outnumber so few carriers. At 300 K the gap is too wide for the sums to give them.", "A null Seebeck coefficient at one doping is where the Fermi level would lie over 0.5 eV beyond the gap, which wasn't calculated.", "The remaining notes are on the crystal's structure and ground state.", "The crystal lies 37 meV per atom above another structure of this formula, a measured one (COD 4001677) in space group C2/c."]}, "run_times": {"this_property": ["r²SCAN+SOC single point with band energies, 2 runs (8 atoms, 147 k-points): 11 s (bands at 48 k-points) and 15 s (bands at 109 k-points) on 16 vCPUs (AMD EPYC).", "BoltzTraP2, band interpolation and Boltzmann transport (8 atoms, 16 bands, 117 irreducible k-points): 9 s on 4 vCPUs (AMD EPYC).", "BoltzTraP2, band interpolation and search for valleys (8 atoms, 16 bands, 117 irreducible k-points): 3 s on 4 vCPUs (AMD EPYC).", "Together these used 7.7 vCPU-minutes."]}}